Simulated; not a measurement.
{"formula": "Ti6NSe2", "space_group": "C2/m", "property": "Bader charges", "method": {"name": "r²SCAN, with Bader's analysis of the density", "program": "our DFT code", "known_error": "In our tests on over 100 crystals, our DFT code's and VASP's mean charges of an element differed by 0.01 e in the median, and by about 0.3 e at most, in perchlorates, where our DFT code's match a calculation with all the electrons."}, "notes": ["Sites are numbered by element in the order of the structure's list, and are given only where an element's atoms differ by 0.05 e or more.", "A Bader charge is not an oxidation state: in a salt it's usually smaller, and in an alloy it also counts how the atoms share the space.", "Our own script averages the atoms' charges, and gives any maximum of the density on a bond between two like atoms of a non-metal or metalloid to those atoms.", "Electrons between the atoms, as in an electride, count as an atom's unless the density has a maximum there."], "structure": {"cell": {"a": 10.227, "b": 3.289, "c": 7.814, "beta": 91.18}, "sites": [["Ti", "4i", 0.0435, 0, 0.7386], ["Ti", "4i", 0.3605, 0, 0.5581], ["Ti", "4i", 0.3733, 0, 0.9574], ["N", "2a", 0, 0, 0], ["Se", "4i", 0.2542, 0, 0.2465]], "relaxed_in": "r²SCAN", "starting_structure": "a calculated one from the Alexandria database"}, "values": {"mean_charges_e": {"Ti": 0.88, "N": -1.92, "Se": -1.69}, "charges_of_unlike_sites_e": {"Ti1": 0.92, "Ti2": 0.52, "Ti3": 1.2}, "mean_basin_volumes_Å3": {"Ti": 12.7, "N": 11.8, "Se": 21.8}}, "ground_state": {"method": "r²SCAN", "program": "our DFT code", "energy_above_hull_meV_per_atom": 45, "magnetic_order": "none"}, "run_times": {"this_property": ["Our DFT code, r²SCAN single point with Bader charges (9 atoms, 750 k-points): 22 s on 16 vCPUs (Intel Xeon)."]}}